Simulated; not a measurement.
{"series": "Interstitial Na at the dislocations of CdTe", "what_changes": "the dislocation", "about": "These values are gathered from the members' own records, and the series may have further members that aren't given here. A pair of members is compared in the methods that have both. The methods disagree on it if two put it in opposite orders, each by more than any stated margin, and it's otherwise too close to tell if one is within that margin. Signs are counted likewise. A percentage is null where the mean size is within the margin. Agreement between methods doesn't show that they're right.", "quantities": [{"quantity": "the binding energy at the best place found, with the Fermi level at mid-gap unless a note says otherwise, in eV (positive for attraction)", "methods_and_checks": ["Plane-wave PAW DFT, on periodic arrays of dislocations 1 to 4 nm apart. r²SCAN relaxed the structures, and the other methods are single points. This kind of calculation missed its small check against measurements. In Si, r²SCAN binds neutral O 44% and neutral B 90% more strongly than measured, and neutral Au 53% more weakly, though measurements average over sites. A weaker check of sites, mostly against images of nitride alloys, passed with 9 of 10: in eight cases in GaN, AlN and diamond (four from one experiment) r²SCAN puts the solute on the observed side of the core, as its size alone would, and in GaN it picks the dislocation that gathers more Al, but not the one that gathers more Mg. Binding energies in other hosts, and the charge levels, are unchecked."], "members": [{"member": "30° Shockley partial (Cd core)", "note": "Its charge is +1 at the core and +1 in the perfect crystal. Its record lists doubts.", "r²SCAN": -0.1, "HSE06": -0.1, "dielectric-dependent r²SCAN hybrid": -0.1}, {"member": "30° Shockley partial (Te core)", "note": "Its charge is +1 at the core and +1 in the perfect crystal. Its Fermi level is 57% of the way up the gap. Its record lists doubts.", "r²SCAN": 0.79, "HSE06": 0.83, "dielectric-dependent r²SCAN hybrid": 0.84}, {"member": "Frank partial of interstitial type (Cd core)", "note": "Its charge is +1 at the core and +1 in the perfect crystal. Its Fermi level is 65% of the way up the gap. Its record lists doubts.", "r²SCAN": 0.53, "HSE06": 0.52, "dielectric-dependent r²SCAN hybrid": 0.51}, {"member": "Frank partial of interstitial type (Te core)", "note": "Its charge is +1 at the core and +1 in the perfect crystal. Its record lists doubts.", "r²SCAN": 0.88, "HSE06": 0.92, "dielectric-dependent r²SCAN hybrid": 0.94}, {"member": "perfect screw dislocation (shuffle set)", "note": "Its charge is +1 at the core and +1 in the perfect crystal. Its record lists doubts.", "r²SCAN": 0.18, "HSE06": 0.27, "dielectric-dependent r²SCAN hybrid": 0.26}], "agreement": {"margin": 0.03, "all methods": {"on_each_member's_sign": {"agree": 5, "disagree": 0}, "on_each_pair's_order": {"agree": 10, "disagree": 0}}, "HSE06 against r²SCAN": {"on_each_member's_sign": {"agree": 5, "disagree": 0}, "on_each_pair's_order": {"agree": 10, "disagree": 0}, "mean_difference": 0.032, "mean_absolute_difference_as_percent_of_the_mean_size": 7.3, "mean_absolute_difference_in_changes_between_members_as_percent_of_their_mean_size": 9.3}, "dielectric-dependent r²SCAN hybrid against r²SCAN": {"on_each_member's_sign": {"agree": 5, "disagree": 0}, "on_each_pair's_order": {"agree": 10, "disagree": 0}, "mean_difference": 0.034, "mean_absolute_difference_as_percent_of_the_mean_size": 8.5, "mean_absolute_difference_in_changes_between_members_as_percent_of_their_mean_size": 10.1}}}]}